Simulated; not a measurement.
{"formula": "Ca2Al2SiO7", "space_group": "P2_1", "property": "Bader charges", "method": {"name": "r²SCAN, with Bader's analysis of the density", "program": "our DFT code", "known_error": "In our tests on over 100 crystals, our DFT code's and VASP's mean charges of an element differed by 0.01 e in the median, and by about 0.3 e at most, in perchlorates, where our DFT code's match a calculation with all the electrons."}, "notes": ["Sites are numbered by element in the order of the structure's list, and are given only where an element's atoms differ by 0.05 e or more.", "A Bader charge is not an oxidation state: in a salt it's usually smaller, and in an alloy it also counts how the atoms share the space.", "Our own script averages the atoms' charges, and gives any maximum of the density on a bond between two like atoms of a non-metal or metalloid to those atoms.", "The remaining notes are on the crystal's structure and ground state.", "The gap in r²SCAN is typically 20 to 30% too narrow, by our tests."], "caution": "The crystal's structure or ground state is in some doubt; see the notes after the results.", "structure": {"cell": {"a": 5.044, "b": 7.674, "c": 7.698, "beta": 90.76}, "sites": [["Ca", "2a", 0.0042, 0, 0.3974], ["Ca", "2a", 0.0213, 0.32, 0.0721], ["Al", "2a", 0.4626, 0.5251, 0.8938], ["Al", "2a", 0.4982, 0.6662, 0.256], ["Si", "2a", 0.4472, 0.8114, 0.6068], ["O", "2a", 0.1978, 0.0247, 0.1119], ["O", "2a", 0.236, 0.3097, 0.3968], ["O", "2a", 0.2996, 0.7491, 0.425], ["O", "2a", 0.3023, 0.3338, 0.8216], ["O", "2a", 0.3077, 0.5741, 0.0902], ["O", "2a", 0.3105, 0.0008, 0.6441], ["O", "2a", 0.3204, 0.6832, 0.7535]], "relaxed_in": "r²SCAN", "starting_structure": "a calculated one from the Alexandria database"}, "values": {"mean_charges_e": {"Ca": 1.65, "Al": 2.56, "Si": 3.31, "O": -1.67}, "charges_of_unlike_sites_e": {"O1": -1.62, "O2": -1.64, "O3": -1.69, "O4": -1.69, "O5": -1.69, "O6": -1.69, "O7": -1.7}, "mean_basin_volumes_Å3": {"Ca": 12.3, "Al": 3.5, "Si": 2.8, "O": 16.4}}, "ground_state": {"method": "r²SCAN", "program": "our DFT code", "energy_above_hull_meV_per_atom": 0, "magnetic_order": "none"}, "notes_on_the_results": {"notes": ["The remaining notes are on the crystal's structure and ground state.", "Learned potentials relaxed some other structures of this formula and put them higher, and DFT didn't calculate them, so one may still be lower."]}, "run_times": {"this_property": ["Our DFT code, r²SCAN single point with Bader charges (24 atoms, 128 k-points): 19 s on 16 vCPUs (AMD EPYC)."]}}